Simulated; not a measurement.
{"formula": "La2Rh3", "space_group": "Cmce", "property": "orbital make-up of the electronic states", "method": {"name": "r²SCAN, with Löwdin's projections of the states", "program": "our DFT code", "known_error": "In our tests on 61 crystals, our DFT code and VASP agreed within 0.05 eV on a centre and 1 point on a share nine times in ten, but another choice of orbitals often changes a share by 10 to 60% of itself, and typically moves a centre by 0.1 eV, or by 0.3 for an early metal's d and 0.7 for a metal's p."}, "notes": ["Our DFT code projects the states on free atoms' orbitals, made orthogonal by Löwdin's method, and our own script averages over energy, so counts and shares are approximate.", "A shell's centre is the mean energy of the middle 80% of its filled states, over all its element's atoms, and its marks are the means around their 10% and 90% points. Its count includes its share of the bonds, so a formally empty shell has one too.", "Energies are from the Fermi level, and states are counted down to −12 eV, or −17 for La 5d. A shell may have gaps between its marks, so its centre is a mean and needn't be a level. Weight in a distant band can pull a mark far out, and the centre too.", "Densities of states are of both spins, and are converged to about 5%, except beside narrow peaks and in dips. Those at the Fermi level are averaged over about 0.1 eV, so beside a steep edge they take in its tail.", "The rest of the states lies in shells that aren't named, such as most elements' outer s, or in no orbital, as between the atoms. Most metals' empty p shells aren't projected on, so their neighbours' counts and shares take in part of that weight.", "The d shell of La is wide enough to take in part of the neighbours' states, so its weight in the filled states and at the Fermi level can be too high.", "The f shell of La is empty in the free atom, so its count is mixed in from other states, and its weight in the filled states and at the Fermi level depends much on the projection."], "structure": {"cell": {"a": 5.607, "b": 9.627, "c": 7.88}, "sites": [["La", "8f", 0, 0.1543, 0.3998], ["Rh", "4a", 0, 0, 0], ["Rh", "8e", 0.25, 0.3915, 0.25]], "relaxed_in": "r²SCAN", "starting_structure": "a calculated one from the Alexandria database"}, "values": {"filled_shells": {"La 5d": {"electrons_per_atom": 2.1, "centre_eV": -2.36, "lower_mark_eV": -4.0, "upper_mark_eV": -0.6}, "La 4f": {"electrons_per_atom": 0.2, "centre_eV": -1.77, "lower_mark_eV": -3.4, "upper_mark_eV": -0.4}, "Rh 4d": {"electrons_per_atom": 8.3, "centre_eV": -2.24, "lower_mark_eV": -3.8, "upper_mark_eV": -0.7}}, "states_at_the_fermi_level_per_eV_per_atom": 0.9, "mean_states_per_eV_per_atom_in_ranges_from_the_fermi_level": {"−1.5 to 0 eV": 1.27, "−0.3 to 0 eV": 0.83, "0 to 0.3 eV": 0.56, "0 to 1.5 eV": 0.72}, "shares_at_the_fermi_level_percent": {"Rh 4d": 67, "La 5d": 20, "La 4f": 3, "the rest": 11}, "states_at_the_fermi_level_per_eV_per_atom_of_its_element": {"La 5d": 0.44, "La 4f": 0.06, "Rh 4d": 1.0}}, "ground_state": {"method": "r²SCAN", "program": "our DFT code", "energy_above_hull_meV_per_atom": 79, "magnetic_order": "none"}, "notes_on_the_results": {"notes": ["Within 1.5 eV of the Fermi level the density of states, per eV and atom and averaged over about 0.1 eV, is highest (1.99) at −0.95 eV. Within 1.5 eV of the Fermi level it is lowest (0.29) at +0.30 eV."]}, "run_times": {"this_property": ["Our DFT code, r²SCAN single point with density of states (10 atoms, 320 k-points, 1,764-point k-mesh for the density of states): 31 s on 16 vCPUs (AMD EPYC)."]}}